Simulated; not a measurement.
{"material": "amorphous SiO₂/largely crystalline HfO₂ with an oxide layer of 50% Be and 50% C, at 3.6×10¹⁴ cations/cm²", "family": "thinner and thicker dipole layers between amorphous silica and largely crystalline hafnia", "design": {"dopant": "Be", "codopant": "C", "share": 50, "cations": 4}, "added_cations_1e14_per_cm2": {"Be": 1.81, "C": 1.81}, "method": "Learned potentials made this structure. NEP89 quenched the two films, and PET-MAD relaxed them, and then, with every mass set to 25 u, melted the middle of the stack at 5000 K, held it at 3200 K for 4.5 ps, cooled it to 1400 K in 9 ps and then to 100 K, and relaxed it. r²SCAN at 500 eV (PAW, Γ point, dipole correction) then relaxed it for up to 12 steps, towards 0.12 eV/Å. Atoms tagged 0 stayed where the potentials put them, and those tagged 2 moved as one body. The undoped stacks' and crystalline oxides' values were calculated beforehand in the DFT code, with the same PAW files. A threshold shift is the vacuum step of a blank, which is the same stack with a layer of HfO₂, less this stack's. In trials with C alone, at eight cations a cell, no chain of bonds joined the silica to the hafnia in 12 of 16 cells. The shift of such a cell is that of two separate faces with the oxide between them, and not of a bonded gate stack. About half of the carbon was free CO₂. The blank's layer has as many cations as this one. What HSE06 adds to the blank is taken from a blank with eight. No cell was tested for whether bonds still join the silica to the hafnia.", "check_against_measurements": "At this dose the method failed its check. With La, Al and Y, mean shifts from the blank were 0.165 V off, where predicting no shift gives 0.166, though the three came out in the measured order. From the stack with no layer, which wasn't the check's zero, they were 0.05 V off. The measured values were interpolated or scaled from other doses, and the other elements and quantities are unchecked at this one. No measured shift was compared for Be. No measured shift was compared for C.", "limits": "There is no silicon channel, gate metal or fixed charge, and the layer was put at the interface by hand. The potentials have no explicit long-range electrostatics. PET-MAD's energies favour large dipoles more than r²SCAN's do, so it probably exaggerates differences between layers. The slab's free faces can set its gap. The melt's height is fixed by an assumed volume for each oxide, which the added thickness mostly repeats.", "note": "This is one small glass. Its step scatters from glass to glass by 0.6 to 1.2 V, depending on the layer, so only the mean of many is a prediction. A state's shares are as the DFT code divides it among the atoms, and another division would give other shares.", "zero_of_the_shifts": "The blank only adds HfO₂ to HfO₂, which should shift nothing, yet its vacuum step lies 0.21 ± 0.05 V from that of the stack with no layer, for an unknown cause. So the zero of these shifts is unsure by about that much, and those from the blank were mostly more negative than the measured ones. This layer's mean shift is negative from the blank and positive from the stack with no layer, so the calculation doesn't show which way it moves a threshold.", "threshold_shift_of_all_cells_V": {"mean": -0.078, "standard_error": 0.097, "cells": 120, "mean_from_the_stack_with_no_layer": 0.145}, "r2SCAN": {"vacuum_step_hafnia_less_silica_eV": -1.846, "slab_gap_eV": 4.112, "highest_filled_state_shares": {"O": 0.96, "Si": 0.01, "Hf": 0.04, "C": 0.0, "Be": 0.0}, "lowest_empty_state_shares": {"O": 0.4, "Si": 0.01, "Hf": 0.59, "C": 0.0, "Be": 0.0}, "threshold_shift_V": -0.629, "largest_force_left_eV_per_angstrom": 0.089, "dopants": {"Be": {"effective_coordination_number": 3.86, "oxygen_bond_angstrom": 1.632, "share_of_its_oxygens_on_Si": 0.33, "share_of_its_oxygens_on_Hf": 0.67}, "C": {"effective_coordination_number": 2.46, "oxygen_bond_angstrom": 1.22, "share_of_its_oxygens_on_Si": 0.0, "share_of_its_oxygens_on_Hf": 0.6}}, "Si_O_Si_bridges": 43, "oxygens_on_one_Si": 11, "O_O_bonds": 0}, "structure_from_the_learned_potentials": {"cell_angstrom": [10.5, 10.5, 28.0], "elements": "O O O O O O Si Si Si O O O Si O Si Si Si Si O O O O O Si O O O Si O O Si O O O Si O O O Si O O Si O O O O O Si Si O Si O O O O O Si O O Si O Si O Si Si Si O O Si O O O O Hf Hf O Hf Hf O O Hf O O O Hf O O O O O O O Hf O Hf O O O O O Hf Hf O O O Hf Hf Hf O Hf O Hf O O O Hf O Hf O O O O O Hf O O O O O Hf O O Hf O Hf O O O Hf O O Hf Hf O O C Be Be O O O O C O", "tags": "1100110000001101000110000111010110110110110000010000101110000101010101111222211212222121212221212122212221121111211212122121111222121111111122121111111111", "positions_angstrom": [[8.918, 3.857, 19.093], [3.52, 5.479, 10.796], [2.245, 6.961, 6.108], [9.739, 0.756, 5.321], [1.36, 1.159, 11.287], [7.258, 10.193, 10.247], [4.377, 3.445, 6.889], [8.325, 4.834, 6.669], [2.793, 5.748, 7.036], [3.972, 4.904, 6.257], [1.731, 2.239, 8.959], [9.006, 8.667, 5.649], [4.525, 9.127, 11.639], [1.784, 10.318, 14.87], [6.05, 4.673, 8.897], [7.824, 0.414, 11.61], [5.438, 9.182, 6.725], [8.047, 7.608, 6.446], [8.058, 1.578, 7.092], [0.271, 3.74, 17.311], [3.994, 7.976, 10.591], [2.16, 9.079, 7.858], [0.265, 2.458, 6.898], [9.608, 6.411, 8.68], [4.755, 3.789, 8.449], [6.984, 3.777, 9.834], [2.214, 6.975, 18.341], [0.386, 10.382, 11.288], [3.973, 8.956, 6.05], [8.354, 4.187, 11.906], [6.451, 1.424, 6.97], [7.139, 1.885, 11.704], [10.355, 6.285, 17.824], [10.213, 9.863, 7.528], [9.79, 4.77, 11.358], [0.328, 3.618, 10.803], [1.187, 9.284, 5.451], [5.65, 6.112, 9.505], [3.977, 3.005, 18.916], [9.506, 5.06, 7.782], [9.506, 5.906, 10.211], [3.89, 4.291, 11.82], [5.422, 9.258, 8.368], [1.712, 4.614, 7.508], [3.032, 2.526, 6.775], [6.487, 8.022, 6.319], [5.645, 2.652, 6.257], [4.108, 6.587, 9.785], [9.346, 2.083, 6.232], [3.34, 6.514, 8.349], [2.411, 8.58, 6.322], [6.914, 4.845, 7.516], [5.705, 8.603, 12.574], [8.411, 7.38, 8.055], [0.577, 9.467, 9.985], [9.418, 0.509, 11.359], [1.588, 2.584, 10.566], [0.404, 7.352, 8.452], [8.251, 6.157, 5.732], [1.647, 2.975, 7.53], [6.047, 0.08, 6.166], [2.062, 9.408, 13.534], [5.942, 1.275, 8.502], [6.981, 3.454, 11.41], [10.173, 9.781, 5.907], [5.855, 10.426, 9.433], [8.738, 3.546, 5.748], [4.785, 10.415, 10.649], [0.667, 8.96, 8.472], [5.496, 3.947, 11.933], [3.33, 9.675, 12.612], [6.003, 4.953, 15.119], [0.746, 9.457, 12.591], [1.994, 4.398, 21.147], [8.991, 4.392, 21.153], [0.242, 0.257, 20.855], [0.248, 6.982, 22.248], [3.783, 8.294, 18.531], [9.56, 0.326, 15.149], [7.246, 5.507, 20.868], [0.343, 8.162, 18.419], [7.246, 0.258, 20.862], [5.497, 5.838, 22.679], [0.227, 2.978, 20.664], [3.744, 1.729, 22.248], [9.063, 7.924, 14.172], [1.992, 0.589, 22.665], [3.621, 5.261, 16.504], [5.491, 3.026, 22.632], [8.946, 8.822, 18.666], [2.003, 8.282, 22.611], [3.762, 8.231, 20.659], [0.239, 1.73, 22.247], [1.996, 9.466, 19.029], [3.752, 6.984, 22.247], [2.962, 3.081, 11.284], [8.998, 8.279, 22.625], [5.113, 6.963, 14.772], [1.998, 5.842, 22.671], [1.986, 3.028, 22.614], [5.498, 9.644, 21.143], [8.927, 4.9, 17.298], [8.994, 0.584, 22.673], [3.747, 0.258, 20.853], [5.502, 8.28, 22.623], [5.662, 5.24, 17.194], [7.18, 2.41, 18.723], [5.497, 4.393, 21.156], [6.999, 8.861, 16.081], [2.573, 0.705, 17.711], [1.851, 1.578, 19.272], [3.192, 6.09, 14.71], [5.489, 0.583, 22.67], [7.682, 10.232, 13.062], [7.473, 6.303, 17.581], [7.242, 1.73, 22.255], [5.541, 9.363, 18.957], [8.993, 9.643, 21.146], [5.281, 1.841, 19.002], [9.001, 5.836, 22.677], [3.752, 2.979, 20.666], [1.325, 5.82, 15.428], [3.75, 5.506, 20.863], [7.061, 8.324, 17.969], [3.52, 2.437, 17.423], [5.132, 4.283, 18.924], [7.125, 3.694, 17.196], [8.985, 3.027, 22.63], [7.24, 2.977, 20.67], [1.996, 9.648, 21.139], [8.776, 1.284, 18.509], [0.244, 5.504, 20.862], [1.73, 5.213, 17.469], [2.498, 4.139, 19.004], [0.028, 2.254, 18.645], [9.051, 5.037, 15.349], [9.362, 2.306, 13.966], [0.713, 8.896, 16.573], [10.087, 6.286, 14.361], [3.347, 9.373, 16.859], [0.242, 8.229, 20.662], [7.25, 6.984, 22.254], [7.184, 8.586, 14.064], [7.252, 8.228, 20.664], [3.427, 4.812, 13.295], [9.457, 1.322, 14.539], [0.52, 10.356, 15.95], [2.176, 8.972, 15.852], [2.358, 8.013, 14.419], [7.006, 6.425, 13.773], [5.197, 7.066, 17.874], [10.474, 5.511, 12.618], [6.066, 6.078, 14.518], [0.771, 0.995, 17.012]]}, "structure_after_r2SCAN": {"cell_angstrom": [10.5, 10.5, 28.0], "elements": "O O O O O O Si Si Si O O O Si O Si Si Si Si O O O O O Si O O O Si O O Si O O O Si O O O Si O O Si O O O O O Si Si O Si O O O O O Si O O Si O Si O Si Si Si O O Si O O O O Hf Hf O Hf Hf O O Hf O O O Hf O O O O O O O Hf O Hf O O O O O Hf Hf O O O Hf Hf Hf O Hf O Hf O O O Hf O Hf O O O O O Hf O O O O O Hf O O Hf O Hf O O O Hf O O Hf Hf O O C Be Be O O O O C O", "tags": "1100110000001101000110000111010110110110110000010000101110000101010101111222211212222121212221212122212221121111211212122121111222121111111122121111111111", "positions_angstrom": [[8.597, 3.527, 18.83], [3.486, 5.449, 10.79], [2.245, 6.961, 6.108], [9.739, 0.756, 5.321], [1.247, 1.174, 11.302], [7.138, 10.16, 10.272], [4.377, 3.445, 6.889], [8.325, 4.834, 6.669], [2.793, 5.748, 7.036], [3.972, 4.904, 6.257], [1.731, 2.239, 8.959], [9.006, 8.667, 5.649], [4.364, 9.143, 11.574], [1.548, 10.103, 14.804], [6.05, 4.673, 8.897], [7.708, 0.416, 11.599], [5.438, 9.182, 6.725], [8.047, 7.608, 6.446], [8.058, 1.578, 7.092], [-0.034, 3.431, 17.053], [3.897, 7.962, 10.544], [2.16, 9.079, 7.858], [0.265, 2.458, 6.898], [9.608, 6.411, 8.68], [4.755, 3.789, 8.449], [6.998, 3.782, 9.82], [1.895, 6.632, 18.179], [0.256, 10.413, 11.244], [3.973, 8.956, 6.05], [8.36, 4.149, 11.892], [6.451, 1.424, 6.97], [7.038, 1.888, 11.684], [10.044, 5.967, 17.626], [10.213, 9.863, 7.528], [9.778, 4.764, 11.334], [0.346, 3.644, 10.788], [1.187, 9.284, 5.451], [5.633, 6.099, 9.529], [3.651, 2.634, 18.653], [9.506, 5.06, 7.782], [9.475, 5.906, 10.204], [3.864, 4.213, 11.753], [5.422, 9.258, 8.368], [1.712, 4.614, 7.508], [3.032, 2.526, 6.775], [6.487, 8.022, 6.319], [5.645, 2.652, 6.257], [4.084, 6.562, 9.785], [9.346, 2.083, 6.232], [3.34, 6.514, 8.349], [2.411, 8.58, 6.322], [6.914, 4.845, 7.516], [5.528, 8.646, 12.532], [8.411, 7.38, 8.055], [0.532, 9.505, 9.959], [9.292, 0.537, 11.317], [1.562, 2.565, 10.55], [0.404, 7.352, 8.452], [8.251, 6.157, 5.732], [1.647, 2.975, 7.53], [6.047, 0.08, 6.166], [1.85, 9.279, 13.414], [5.942, 1.275, 8.502], [6.965, 3.459, 11.393], [10.173, 9.781, 5.907], [5.774, 10.437, 9.429], [8.738, 3.546, 5.748], [4.642, 10.435, 10.596], [0.667, 8.96, 8.472], [5.478, 3.966, 11.893], [3.124, 9.617, 12.532], [5.774, 4.874, 14.922], [0.527, 9.427, 12.514], [1.674, 4.025, 20.891], [8.671, 4.019, 20.897], [-0.078, -0.116, 20.6], [-0.073, 6.608, 21.993], [3.475, 7.944, 18.299], [9.236, -0.007, 15.014], [6.925, 5.134, 20.612], [0.036, 7.831, 18.205], [6.925, -0.115, 20.606], [5.176, 5.465, 22.424], [-0.094, 2.605, 20.408], [3.423, 1.356, 21.992], [8.841, 7.878, 14.013], [1.672, 0.216, 22.41], [3.362, 4.989, 16.318], [5.17, 2.653, 22.377], [8.66, 8.532, 18.525], [1.682, 7.908, 22.356], [3.441, 7.858, 20.404], [-0.082, 1.357, 21.992], [1.676, 9.135, 18.773], [3.432, 6.61, 21.992], [2.993, 2.986, 11.185], [8.677, 7.906, 22.37], [4.8, 6.857, 14.62], [1.678, 5.469, 22.416], [1.665, 2.655, 22.358], [5.177, 9.27, 20.888], [8.629, 4.597, 17.02], [8.673, 0.21, 22.417], [3.426, -0.115, 20.598], [5.182, 7.907, 22.367], [5.384, 4.932, 16.987], [6.85, 2.102, 18.441], [5.176, 4.02, 20.9], [6.748, 8.638, 15.996], [2.242, 0.369, 17.42], [1.565, 1.246, 18.995], [2.956, 5.901, 14.568], [5.168, 0.21, 22.415], [7.524, 10.239, 13.045], [7.199, 5.995, 17.406], [6.921, 1.356, 21.999], [5.207, 9.038, 18.741], [8.672, 9.27, 20.89], [4.956, 1.484, 18.724], [8.68, 5.463, 22.421], [3.431, 2.606, 20.411], [1.108, 5.645, 15.323], [3.429, 5.132, 20.607], [6.768, 7.993, 17.85], [3.198, 2.094, 17.14], [4.836, 3.911, 18.682], [6.839, 3.396, 16.904], [8.664, 2.654, 22.375], [6.919, 2.603, 20.414], [1.675, 9.274, 20.884], [8.435, 0.978, 18.226], [-0.077, 5.131, 20.606], [1.436, 4.9, 17.261], [2.205, 3.778, 18.752], [-0.295, 1.932, 18.384], [8.822, 4.977, 15.109], [8.876, 2.104, 14.115], [0.371, 8.541, 16.316], [9.923, 6.286, 14.292], [3.045, 8.989, 16.627], [-0.079, 7.856, 20.407], [6.929, 6.61, 21.999], [6.988, 8.535, 13.978], [6.931, 7.855, 20.409], [3.296, 4.607, 13.22], [9.031, 1.046, 14.525], [0.178, 10.038, 15.76], [1.852, 8.662, 15.656], [2.043, 7.807, 14.192], [6.73, 6.407, 13.627], [4.924, 6.733, 17.718], [10.444, 5.539, 12.583], [5.794, 6.022, 14.359], [0.394, 0.668, 16.82]]}, "run_times": ["melt and quench of 2 cells with the learned potential PET-MAD, 64 runs (154 atoms): 2,190 to 4,213 s each on 4 vCPUs (AMD EPYC, Intel Xeon).", "r²SCAN relaxation, 121 runs (154 atoms): 111 to 4,008 s each on 16 vCPUs (AMD EPYC, Intel Xeon).", "HSE06 single point, 4 runs (154 atoms): 328 to 388 s each on 16 vCPUs (AMD EPYC)."]}